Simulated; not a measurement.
{"property": "hyperfine couplings of a paramagnetic defect, as ESR and ENDOR would see them", "host": "monoclinic HfO₂", "formula": "HfO2", "defect": "an interstitial Fe", "symbol": "Fe_i", "charge": 3, "spin_S": "3/2", "method": "Every coupling is calculated by DFT, and not measured, in the plane-wave PAW program VASP 6.6.1 (a patched build), with the tensors as in Szász, Hornos, Marsman and Gali (Phys. Rev. B 88, 075202). Each is under its method's name: the screened hybrid HSE06; DD-PBE0, an unscreened hybrid with a share of 1/ε∞ = 0.22 of exact exchange (with ε∞ from r²SCAN in our DFT code); the meta-GGA r²SCAN; or the GGA PBEsol. With less exact exchange a trapped carrier tends to spread further. The cell has 144 sites, on r²SCAN's lattice from our DFT code, with the Γ point alone, a cutoff of 400 eV and the PAW files Fe_pv, Hf_sv and O. The starting structure and the spin came from an earlier search over sites, shapes and spins, in r²SCAN and HSE06 in our DFT code. HSE06 relaxed it at that spin, aiming at forces under 0.05 eV/Å. Each method was then made self-consistent at that one structure and spin, from HSE06's orbitals. The contact term includes VASP's perturbative term for the core's polarisation at Fe and O, which VASP finds with a GGA's potential in every method. It leaves out the frozen core's polarisation at Hf. No quadrupole coupling is given for Hf, as the field gradient there depends too much on the PAW file or on spin–orbit coupling. No zero-field splitting is given, since this method can't give one for spins on heavier atoms or on separate anions. The calculation is scalar-relativistic, with no spin–orbit coupling, and so has no g shift and no orbital term. It has no vibrations either. Nuclear spins, moments and abundances are from EasySpin's table, after Stone (IAEA INDC(NDS)-0658 and 0650).", "lab_check": "For transition-metal guests' own nuclei, the method missed its check against 28 measured couplings: HSE06's median error in a coupling's size was 39%, with 8 within 30%. DD-PBE0's was 39%, r²SCAN's 51% and PBEsol's 48%. Even the 16 d³ and d⁵ ions of V to Fe, which have little orbital moment, were all too small in size in HSE06, by 30 to 57%. The 5 d⁷ and d⁸ ions of Co, Ni and Cu, whose orbital term is left out, were all too large, by 15 to 216%. For nuclei other than transition-metal guests' own, the method passed its check against 73 measured couplings of 45 centres: HSE06's median error in a coupling's size was 7%, with 65 within 30%. DD-PBE0's was 7%, r²SCAN's 10% and PBEsol's 19%. HSE06's median error in 16 measured quadrupole couplings' sizes was 8%, and 58 of 71 centres had the point group of their source's model. Signs weren't checked, and many of the measured values were read from abstracts or from others' tables. Another 8 measured centres have no finished calculation.", "known_error": "In tests in HSE06 on a few centres, the largest coupling of the atom with the most spin changed by up to 7% in a cell twice as large (5 centres, in SiC, AlN, Si₃N₄ and HfO₂), by up to 3% with a higher cutoff and finer grids (9 centres), and by under 1% when relaxed further (10). In the first two of those tests, weaker couplings changed by up to 11% and 6%. All of those were at the Γ point. For five more centres in smaller cells of InGaZnO₄, In₂O₃ and ZnO, three of them at a mean-value point, the higher cutoff and finer grids changed none by over 4%. In narrower gaps the spin reaches further, and the errors are larger: for Se⁺ in Si, in PBEsol, 512 sites on a mesh changed the nearest Si's coupling by about 20%, and a weaker one by over a factor of two. Each PAW file was tested on a few small radicals or free ions, against all-electron X2C in PySCF in the same functional, with the coupling's operator by our own code. Each isotope below has VASP's error in a for the worst test with s-like spin, and for the worst with pure p or d spin, whose a comes from polarisation alone, where there was such a test. Those errors are percentages of the all-electron HSE06 value, and a positive one lies on the side away from zero. With p or d spin, much of r²SCAN's and PBEsol's difference from HSE06 in a is this error in the core's treatment, so b and the atoms' spins compare the functionals more fairly. The field gradients weren't tested in that way. Quadrupole couplings of B, Zn, Ga, Ge and In may be somewhat off. Searching 47 defects again, with three times the random moves, found a state that was over 0.1 eV lower at 5 of their 154 stable charges (3%), all in oxides.", "definitions": "Couplings are for H = S·A·I, with the state's whole spin S, and include the sign of the isotope's magnetic moment. The isotropic part a is the contact term. The axial part b is half of the dipolar principal value of largest size, so an axial tensor has a + 2b along its axis and a − b across it. At g = 2, 28.0 MHz splits a line by 1 mT. Vzz is the electric field gradient's principal value of largest size, and η is |Vxx − Vyy|/|Vzz|. In the methods other than HSE06, b and Vzz are from the principal values whose axes lie nearest to HSE06's. An atom's spin is the net spin, in electrons, of all the space that is nearer to it than to any other atom, so a vacancy's is shared among its neighbours. The parts by angular momentum are those within its PAW sphere, which misses much of a diffuse orbital and can take in some of a neighbour's. Places are in Å from the defect's middle. They and the axes are in the Cartesian frame of the primitive cell below. A small v is a vacancy.", "notes": ["Spin lies in the d shell of Fe. Except in high-spin d⁵ and octahedral d³, the missing orbital term can change its couplings by up to a factor of three, or even their sign."], "structure_in_HSE06": {"in_words": "One Fe lies between the sites, with 4 O at 1.81 to 1.85 Å and 2 Hf at 2.58 to 2.59 Å.", "atoms_as_element_x_y_z_spin": ["Fe 0.00 0.00 0.00 2.79", "O -0.05 -0.78 -1.63 0.06", "O 0.05 0.78 1.63 0.06", "O -0.47 -1.60 0.79 0.00", "O 0.47 1.60 -0.79 0.00", "O -2.28 1.21 0.14 0.03", "Hf -1.94 -0.25 1.69 -0.01", "Hf 1.95 0.25 -1.68 -0.01", "O 2.28 -1.21 -0.13 0.03"]}, "spin_on_all_atoms_by_element": {"HSE06": {"Fe": 2.79, "Hf": -0.01, "O": 0.21}, "DD-PBE0": {"Fe": 2.77, "Hf": 0.0, "O": 0.23}, "r²SCAN": {"Fe": 2.68, "Hf": -0.01, "O": 0.33}, "PBEsol": {"Fe": 2.53, "Hf": 0.0, "O": 0.47}}, "isotopes": {"⁵⁷Fe": {"I": "1/2", "γ/2π_MHz/T": 1.379, "natural_abundance_percent": 2.119, "tests_on_radicals": {"with pure d spin": {"all_electron_a_in_HSE06_MHz": -40.0, "VASP's_error_percent": {"HSE06": -3, "r²SCAN": 23, "PBEsol": 2}}}}, "¹⁷O": {"I": "5/2", "γ/2π_MHz/T": -5.774, "Q_barn": -0.0256, "natural_abundance_percent": 0.038, "tests_on_radicals": {"with s-like spin": {"all_electron_a_in_HSE06_MHz": -275, "VASP's_error_percent": {"HSE06": 3, "r²SCAN": 15, "PBEsol": 6}}, "with pure p spin": {"all_electron_a_in_HSE06_MHz": -58.8, "VASP's_error_percent": {"HSE06": 5, "r²SCAN": 69, "PBEsol": 19}}, "VASP's_error_in_b_in_HSE06_percent": 2}}, "¹⁷⁷Hf": {"I": "7/2", "γ/2π_MHz/T": 1.728, "Q_barn": 3.37, "natural_abundance_percent": 18.6, "tests_on_radicals": {"with pure d spin": "none", "with s-like spin": {"all_electron_a_in_HSE06_MHz": 511, "VASP's_error_percent": {"HSE06": 10, "r²SCAN": 10, "PBEsol": 12}}, "VASP's_error_in_b_in_HSE06_percent": -7}}}, "about_the_shells": "No symmetry was imposed on the runs. The approximate point group has those of the crystal's operations that keep the nearby atoms within 0.07 Å (0.2 Å in a flexible network, if its bonds match), and the main spins and their couplings within 15%, in HSE06 or on a mesh if one was run. Spins and tensors are averaged over it, since the supercell and its k-point often have less symmetry than the defect. Where they split like nuclei by more than that, the group found is too low. A shell is the nuclei of one element that lie about as far from the defect's middle and whose principal values match within about 5% of the largest, by symmetry or by chance. Its values are their mean, and its place, neighbours and axis are those of one of them. Only the defect's own atoms, those with the most spin and the most strongly coupled are given, and none that lies nearly as close to the defect's image in the next cell. The values are for one frozen structure, whose spin can be gathered on fewer atoms than ESR finds. A real centre that hops or tunnels between like distortions shows their average, and one on another of the host's sites may differ.", "approximate_point_group": "Ci", "shells": [{"nucleus": "⁵⁷Fe", "count": 1, "role": "the defect's own and the one with the most spin in HSE06", "place_Å": "0.00 0.00 0.00", "neighbours": "4 O at 1.81 to 1.85 Å and 2 Hf at 2.58 to 2.59 Å", "spin_on_each_atom": {"HSE06": 2.795, "DD-PBE0": 2.769, "r²SCAN": 2.683, "PBEsol": 2.528}, "spin_in_its_sphere_in_HSE06": {"s": 0.037, "p": 0.023, "d": 2.712}, "isotropic_a_MHz": {"HSE06": 1.42, "DD-PBE0": 1.56, "r²SCAN": 3.67, "PBEsol": 4.05}, "core's_part_of_a_in_HSE06_MHz": -30.6, "axial_b_MHz": {"HSE06": -5.61, "DD-PBE0": -5.55, "r²SCAN": -4.6, "PBEsol": -4.86}, "principal_values_in_HSE06_MHz": [11.2, -9.8, 2.82], "axis_of_b_in_HSE06": "0.65 0.48 -0.58"}, {"nucleus": "¹⁷O", "count": 2, "place_Å": "-2.28 1.21 0.14", "from_the_nearest_atom_with_the_most_spin_Å": 2.58, "neighbours": "4 Hf at 2.16 to 2.28 Å", "spin_on_each_atom": {"HSE06": 0.027, "DD-PBE0": 0.028, "r²SCAN": 0.031, "PBEsol": 0.041}, "spin_in_its_sphere_in_HSE06": {"s": 0.002, "p": 0.023}, "isotropic_a_MHz": {"HSE06": -5.06, "DD-PBE0": -5.08, "r²SCAN": -5.77, "PBEsol": -5.41}, "core's_part_of_a_in_HSE06_MHz": 1.25, "axial_b_MHz": {"HSE06": -2.06, "DD-PBE0": -2.11, "r²SCAN": -2.25, "PBEsol": -2.62}, "principal_values_in_HSE06_MHz": [-9.18, -3.02, -2.97], "axis_of_b_in_HSE06": "0.91 -0.39 -0.09", "quadrupole_coupling_eQVzz/h_MHz": {"HSE06": 1.39, "DD-PBE0": 1.38, "r²SCAN": 1.33, "PBEsol": 1.35}, "η_in_HSE06": 0.78}, {"nucleus": "¹⁷O", "count": 2, "place_Å": "0.05 0.78 1.63", "from_the_nearest_atom_with_the_most_spin_Å": 1.81, "neighbours": "1 Fe at 1.81 Å and 3 Hf at 2.19 to 2.29 Å", "spin_on_each_atom": {"HSE06": 0.065, "DD-PBE0": 0.07, "r²SCAN": 0.092, "PBEsol": 0.117}, "spin_in_its_sphere_in_HSE06": {"s": 0.001, "p": 0.045}, "isotropic_a_MHz": {"HSE06": -2.8, "DD-PBE0": -2.69, "r²SCAN": -5.13, "PBEsol": -1.79}, "core's_part_of_a_in_HSE06_MHz": 2.78, "axial_b_MHz": {"HSE06": 3.44, "DD-PBE0": 3.43, "r²SCAN": 3.43, "PBEsol": 3.61}, "principal_values_in_HSE06_MHz": [-8.72, 4.07, -3.76], "axis_of_b_in_HSE06": "-0.04 0.41 0.91", "quadrupole_coupling_eQVzz/h_MHz": {"HSE06": -3.46, "DD-PBE0": -3.41, "r²SCAN": -3.26, "PBEsol": -2.87}, "η_in_HSE06": 0.85}, {"nucleus": "¹⁷O", "count": 2, "place_Å": "-0.47 -1.60 0.79", "from_the_nearest_atom_with_the_most_spin_Å": 1.84, "neighbours": "1 Fe at 1.84 Å and 3 Hf at 2.17 to 2.23 Å", "spin_on_each_atom": {"HSE06": 0.004, "DD-PBE0": 0.008, "r²SCAN": 0.023, "PBEsol": 0.042}, "spin_in_its_sphere_in_HSE06": {"p": -0.003}, "isotropic_a_MHz": {"HSE06": -1.86, "DD-PBE0": -1.84, "r²SCAN": -2.78, "PBEsol": -1.55}, "core's_part_of_a_in_HSE06_MHz": -0.03, "axial_b_MHz": {"HSE06": 2.69, "DD-PBE0": 2.62, "r²SCAN": 2.5, "PBEsol": 2.41}, "principal_values_in_HSE06_MHz": [-6.68, 3.51, -2.41], "axis_of_b_in_HSE06": "0.41 0.77 -0.48", "quadrupole_coupling_eQVzz/h_MHz": {"HSE06": -4.06, "DD-PBE0": -4.03, "r²SCAN": -3.9, "PBEsol": -3.61}, "η_in_HSE06": 0.23}, {"nucleus": "¹⁷⁷Hf", "count": 2, "place_Å": "-1.31 -2.49 -1.08", "from_the_nearest_atom_with_the_most_spin_Å": 3.01, "neighbours": "7 O at 2.03 to 2.23 Å", "spin_on_each_atom": {"HSE06": 0.0, "DD-PBE0": 0.001, "r²SCAN": 0.001, "PBEsol": 0.002}, "spin_in_its_sphere_in_HSE06": {"d": -0.001}, "isotropic_a_MHz": {"HSE06": 4.53, "DD-PBE0": 4.68, "r²SCAN": 4.84, "PBEsol": 5.81}, "axial_b_MHz": {"HSE06": 0.36, "DD-PBE0": 0.38, "r²SCAN": 0.41, "PBEsol": 0.56}, "principal_values_in_HSE06_MHz": [5.25, 4.31, 4.02], "axis_of_b_in_HSE06": "0.72 0.61 0.34"}, {"nucleus": "¹⁷⁷Hf", "count": 2, "place_Å": "1.95 0.25 -1.68", "from_the_nearest_atom_with_the_most_spin_Å": 2.59, "neighbours": "7 O at 2.02 to 2.24 Å and 1 Fe at 2.59 Å", "spin_on_each_atom": {"HSE06": -0.006, "DD-PBE0": -0.006, "r²SCAN": -0.009, "PBEsol": -0.009}, "spin_in_its_sphere_in_HSE06": {"d": -0.005}, "isotropic_a_MHz": {"HSE06": -2.18, "DD-PBE0": -2.18, "r²SCAN": -2.38, "PBEsol": -1.94}, "axial_b_MHz": {"HSE06": -0.18, "DD-PBE0": -0.19, "r²SCAN": -0.23, "PBEsol": -0.27}, "principal_values_in_HSE06_MHz": [-2.55, -2.12, -1.87], "axis_of_b_in_HSE06": "-0.31 -0.59 0.74"}, {"nucleus": "¹⁷⁷Hf", "count": 2, "place_Å": "0.81 0.17 3.71", "from_the_nearest_atom_with_the_most_spin_Å": 3.8, "neighbours": "7 O at 2.04 to 2.29 Å", "spin_on_each_atom": {"HSE06": 0.002, "DD-PBE0": 0.002, "r²SCAN": 0.002, "PBEsol": 0.003}, "spin_in_its_sphere_in_HSE06": {"d": 0.001}, "isotropic_a_MHz": {"HSE06": 1.18, "DD-PBE0": 1.22, "r²SCAN": 1.23, "PBEsol": 1.45}, "axial_b_MHz": {"HSE06": 0.14, "DD-PBE0": 0.15, "r²SCAN": 0.18, "PBEsol": 0.24}, "principal_values_in_HSE06_MHz": [1.46, 1.05, 1.02], "axis_of_b_in_HSE06": "0.37 -0.06 0.93"}, {"nucleus": "¹⁷O", "count": 2, "place_Å": "0.96 0.88 -3.39", "from_the_nearest_atom_with_the_most_spin_Å": 3.63, "neighbours": "3 Hf at 2.07 to 2.08 Å", "spin_on_each_atom": {"HSE06": 0.003, "DD-PBE0": 0.003, "r²SCAN": 0.005, "PBEsol": 0.008}, "spin_in_its_sphere_in_HSE06": {"p": 0.002}, "isotropic_a_MHz": {"HSE06": -0.5, "DD-PBE0": -0.51, "r²SCAN": -0.66, "PBEsol": -0.61}, "core's_part_of_a_in_HSE06_MHz": 0.13, "axial_b_MHz": {"HSE06": -0.43, "DD-PBE0": -0.44, "r²SCAN": -0.52, "PBEsol": -0.62}, "principal_values_in_HSE06_MHz": [-1.37, -0.16, 0.01], "axis_of_b_in_HSE06": "-0.33 -0.21 0.92", "quadrupole_coupling_eQVzz/h_MHz": {"HSE06": 0.87, "DD-PBE0": 0.82, "r²SCAN": 0.65, "PBEsol": 0.59}, "η_in_HSE06": 0.99}], "agreement_between_methods": {"about": "Each is against HSE06. The overlap is 1 − Σ|s − s′|/Σ(|s| + |s′|) over all atoms, and is 1 where their spins are the same. The counts and the mean are over the shells above that have a principal value of 5 MHz or more in HSE06, and the mean is of the changes' sizes, in the principal value whose axis lies nearest to that of HSE06's largest. DD-PBE0 has nearly HSE06's share of exact exchange in this host, so their agreement is little test.", "DD-PBE0": {"overlap_of_the_atoms'_spins": 0.99, "shells_with_the_same_sign_of_a": "5 of 5", "same_strongest_shell": true, "mean_change_in_the_largest_principal_value_percent": 1}, "r²SCAN": {"overlap_of_the_atoms'_spins": 0.96, "shells_with_the_same_sign_of_a": "5 of 5", "same_strongest_shell": true, "mean_change_in_the_largest_principal_value_percent": 15}, "PBEsol": {"overlap_of_the_atoms'_spins": 0.91, "shells_with_the_same_sign_of_a": "5 of 5", "same_strongest_shell": true, "mean_change_in_the_largest_principal_value_percent": 14}}, "host_crystal": {"space_group": "P2_1/c", "primitive_cell_Å": ["5.1136 0.0000 -0.0068", "0.0000 5.1816 0.0000", "-0.8647 0.0000 5.2237"], "supercell_matrix": [[-1, 2, -1], [1, 2, 1], [2, -1, -1]], "nearest_image_Å": 12.4}, "run_times": ["a rough start in PBEsol or PBEsol+U, an HSE06 relaxation, and the couplings in HSE06 and then in the three other methods, in VASP (145 atoms): 8,362 s on 16 vCPUs (AMD EPYC)."]}